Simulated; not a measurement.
{"formula": "Cs", "space_group": "Im-3m", "property": "relaxed structure and ground state", "method": {"name": "AM05", "program": "VASP 6.6.1", "in_general": "The crystal is relaxed with density functional theory in VASP, a plane-wave PAW code, using AM05, a GGA functional, with spin. DFT starts from a learned potential's guess (PET-MAD or PET-OMat) where that lies near the starting structure, and from the starting structure too where the guess goes far. A few collinear magnetic orders are tried wherever a moment survives, and the relaxation keeps the starting symmetry unless such an order lowers it. All this is at 0 K, for perfectly ordered crystals, without zero-point energy, spin–orbit coupling, a Hubbard U or long-range dispersion forces. VASP gives the energies, forces and stresses, and our own optimiser moves the atoms and the cell, with the stress corrected for the finite cutoff."}, "structure": {"cell": {"a": 6.177}, "sites": [["Cs", "2a", 0, 0, 0]], "relaxed_in": "AM05", "starting_structure": "a measured one from the Crystallography Open Database", "before_relaxation": {"space_group": "Im-3m", "cell": {"a": 6.067}, "sites": [["Cs", "2a", 0, 0, 0]]}}, "values": {"volume_Å3_per_atom": 117.86, "density_g_per_cm3": 1.87, "formation_energy_eV_per_atom": 0.0, "band_gap_eV": 0.0, "magnetic_order": "none"}, "measured": ["Measured at 78 K: a = 6.067 Å (Barrett, Acta Crystallographica, 1956; COD 9011011). The relaxed volume is 5.5% larger."], "notes_on_the_results": {"notes": ["Relaxed Cs: space group Im-3m, 1 atom in the primitive cell, 117.86 Å³ per atom, 1.87 g/cm³", "Neighbours: Cs has 8 Cs at 5.35 Å [cube].", "Formation energy: 0.000 eV per atom, from bcc Cs (space group Im-3m).", "Magnetism: no moments. Weak ones appear on a coarse mesh of k-points, but not on the finest.", "Band gap (AM05): none, so it is a metal. The density of states at the Fermi level, averaged over about 0.1 eV, is 1.34 per eV per atom."]}, "run_times": {"this_calculation": ["VASP, AM05 single point, 4 runs (1 atom, light settings): from 14 s (4×4×4 k-mesh, spin-polarised) to 16 s (7×7×7 k-mesh) on 16 vCPUs (Intel Xeon), summing to 59 s.", "The learned potential PET-OMat, finite-difference Hessian to precondition DFT's relaxation, 4 runs (1 atom): 7 to 10 s each on 4 vCPUs (AMD EPYC), summing to 34 s.", "VASP, AM05 relaxation, 4 runs (1 atom, spin-polarised, 3 steps): from 58 s (10×10×10 k-mesh) to 1.8 min (8×8×8 k-mesh) on 16 vCPUs, summing to 5.5 min.", "VASP, AM05 single point with band energies (1 atom, 8×8×8 k-mesh, bands at 50 k-points): 17 s on 16 vCPUs (Intel Xeon).", "Together these used 1.8 vCPU-hours."]}}